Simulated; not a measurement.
{"formula": "SrAuIn5", "space_group": "P4/mmm", "property": "Mössbauer parameters", "of": {"nucleus": "197Au"}, "method": {"name": "r²SCAN", "program": "dft", "known_error": "Those of linear gold(I) were 11 to 38% too small, and those of square-planar gold(III) up to 1.9 mm/s off, most of all where the measured one is near zero."}, "notes": ["Spin–orbit coupling is left out, which can move the gradients at and beside Au and In. In our tests it moved some heavy elements' by next to nothing, and Bi's in Bi₂Se₃ by over half.", "The line was fitted to shifts from −1.47 to +2.45 mm/s, so one outside that range may be further off."], "structure": {"cell": {"a": 4.864, "c": 7.705}, "sites": [["Sr", "1a", 0, 0, 0], ["Au", "1b", 0, 0, 0.5], ["In", "1c", 0.5, 0.5, 0], ["In", "4i", 0, 0.5, 0.2981]], "relaxed_in": "r²SCAN", "starting_structure": "a calculated one from the Alexandria database"}, "values": {"sites": {"Au": {"isomer_shift_mm_per_s": null, "quadrupole_splitting_mm_per_s": 0.18, "Vzz_1e21_V_per_m2": 1.7, "asymmetry": 0, "Vzz_axis": "along c"}}}, "ground_state": {"method": "r²SCAN", "program": "dft", "energy_above_hull_meV_per_atom": 74, "magnetic_order": "none"}, "notes_on_the_results": {"notes": ["The parameters are for atoms at rest. Velocities are for the γ ray of 77.3 keV. The splitting has the sign of eQVzz, for the ground level's tabulated quadrupole moment Q of +547 mb (Stone, IAEA, INDC(NDS)-0833, 2021).", "At Au the isomer shift comes out as +2.78 mm/s.", "At Au, a coarser mesh of k-points changes the quadrupole splitting by 0.03 mm/s.", "By Löwdin's projections in the DFT code, Au's d orbitals hold 9.58 electrons, and dxy + dx²−y² − (dxz + dyz)/2 − dz² is −0.02, with z along the axis of Vzz. These counts move charge from anions to cations, so they compare only between sites with like neighbours, and to about 0.03 electron. A positive imbalance makes Vzz more positive, but uneven p orbitals, which aren't counted, often outweigh it.", "The isomer shift is against a source in Pt, from the density at the nucleus by a straight line that is fitted to the measured shifts of 12 sites. It misses those by nearly a fifth of their range, so the shift isn't given as a value."]}, "run_times": {"this_property": ["r²SCAN single point with electric field gradients (7 atoms, 2,268 k-points): 64 s on 4 vCPUs (Intel Xeon).", "r²SCAN single point with electric field gradients on a coarser k-mesh as a check (7 atoms, 1,000 k-points): 14 s on 4 vCPUs (Intel Xeon).", "r²SCAN single point (7 atoms, 490 k-points): 14 s on 4 vCPUs (AMD EPYC).", "Together these used 6.1 vCPU-minutes."]}}